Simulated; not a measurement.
{"material": "Ni(111) on ZnWO₄(010) (wolframite structure)", "family": "metal films on oxides and halides", "design": {"metal": "Ni(111)", "substrate": "ZnWO4(010)"}, "interface": "Ni(111) on ZnWO₄(010) (wolframite structure)", "metal_structure": "fcc", "model": "A clean film on a clean face, at 0 K. It is strained to a common cell with at least six of its atoms to a layer, and never to a smaller one or a multiple of that, even where the two lattices match, so it usually meets the face at many different sites. The work of adhesion is the work to part them, or twice the metal's surface energy if that is less. The contact angle follows from it by the Young–Dupré equation.", "method": "r²SCAN+rVV10 with PAW at 450 eV, in the DFT code. The learned potential PET-MAD searched for the face's reconstruction and the film's placing, and DFT relaxed the lowest that it found, with the ceramic's lower half held and the film's outer layers rigid. There is no dipole correction. Each material's crystal and surface energy, and an insulator's band edges, were calculated once beforehand, and aren't among this design's timed runs.", "check_against_measurements": {"summary": "The work of adhesion was compared with published wetting, mostly read at second hand (Harding 1970, Ogino 1973, Li 1992, Gladkikh 2015, and others). Nearly all is of liquid drops, whose works were divided by 0.78, the median ratio of the liquids' measured tensions to the calculated surface energies. On 46 pairs, changes were 0.73 J/m² off, against 0.84 for predicting none, but changes of substrate alone were no better than predicting none, and Fe, Co and Ni on silica came out about 1 J/m² too low. So the least change is supported only for a change of metal. A single contact angle, fitted to all pairs, does better, at 0.60. Pairs that reacted in the laboratory were left out, though some are allowed here, such as Ti on MgO. The angle was not scored, and the height and the barrier are unchecked. Three pairs that were found later, on Y₂O₃ and BaTiO₃, were missed by 0.4 to 0.6 J/m², and leave those figures nearly as they are. Only 16 of the listed crystals were compared, so the rest are unchecked, as are films of Sb, Bi and compounds.", "properties": {"work of adhesion": {"bar": "missed, with an error in a change of 0.73 J/m² where at most 0.45 was allowed, and 73% of signs right where 80% were needed", "least_change_taken_as_resolved": "0.8 J/m²"}}, "failed": {"a work of adhesion's change between two substrates": "an error in a change of 0.68 J/m², against a bar of 0.45 and 0.60 for predicting no change"}}, "warnings": ["A barrier below about 1 eV may be no barrier at all, since r²SCAN's Fermi level stops near its own conduction edge, which lies up to 0.8 eV below HSE06's.", "The pair was screened for reactions by a potential with no spin, which can miss this metal's.", "There is no Hubbard U, and no spin unless the metal is a magnet, so electrons that pass to the oxide's cations are poorly described."], "work_of_adhesion_J_per_m2": 1.13, "work_to_part_J_per_m2": 1.13, "work_to_part_before_sides_relax_J_per_m2": 1.59, "work_to_part_by_PET_MAD_J_per_m2": 0.8, "given_back_as_sides_relax_J_per_m2": {"film": 0.08, "ceramic": 0.39}, "contact_angle_degrees": 123, "metal_surface_energy_J_per_m2": 2.47, "ceramic_surface_energy_mean_of_both_faces_J_per_m2": 0.68, "first_layer_above_highest_ceramic_atom_angstrom": 1.94, "first_layer_to_nearest_ceramic_atom": {"Ni–O": {"least_angstrom": 1.98, "mean_angstrom": 2.41, "film_atoms": 13, "film_atoms_near_the_least": 6, "near_means_within_angstrom": 0.35}, "Ni–Zn": {"least_angstrom": 2.42, "mean_angstrom": 3.0, "film_atoms": 13, "film_atoms_near_the_least": 4, "near_means_within_angstrom": 0.35}, "Ni–W": {"least_angstrom": 3.33, "mean_angstrom": 3.71, "film_atoms": 13, "film_atoms_near_the_least": 7, "near_means_within_angstrom": 0.35}}, "in_the_top_angstrom_of_a_cell_of_the_bare_face": "2 O and 1 Zn", "area_angstrom2": 68.5, "film_principal_strains": [0.0449, -0.0312], "angle_as_laid_between_film_shortest_in_plane_bond_and_face_shortest_repeat_degrees": 8.6, "k_mesh": [4, 3, 1], "electron_barrier_with_HSE06_edges_eV": 0.63, "ceramic_HSE06_gap_on_its_mesh_eV": 4.42, "barrier_range_over_the_middle_atoms_eV": 0.12, "barrier_definition": "The bulk's HSE06 conduction edge, lined up on the electrostatic potential at the slab's middle atoms, less the slab's r²SCAN+rVV10 Fermi level. The range is the span of those atoms' line-ups. That span is between single sites of a thin, relaxed slab, and isn't the mean's error. In 173 test designs the innermost atoms alone moved the mean by at most about 0.25 eV.", "bulk_HSE06_and_r2SCAN_edges_seconds_on_16_CPUs": 89, "crystals": ["ZnWO₄ is indexed in P2/c, with a = 4.657 Å, b = 5.696 Å, c = 4.901 Å, β = 90.5°, as DFT relaxed it. It started from the Crystallography Open Database's entry 1520641, which PET-MAD relaxed first."], "structure_relaxed_by_PET_MAD": {"cell_angstrom": [[-4.863, -4.657, 0.0], [4.977, -9.314, 0.0], [0.0, 0.0, 28.989]], "elements": ["O", "O", "O", "O", "O", "O", "Zn", "Zn", "Zn", "W", "W", "W", "O", "O", "O", "O", "O", "O", "O", "O", "O", "O", "O", "O", "W", "W", "W", "Zn", "Zn", "Zn", "O", "O", "O", "O", "O", "O", "O", "O", "O", "O", "O", "O", "Zn", "Zn", "Zn", "W", "W", "W", "O", "O", "O", "O", "O", "O", "O", "O", "O", "O", "O", "O", "W", "W", "W", "Zn", "Zn", "Zn", "O", "O", "O", "O", "O", "O", "Ni", "Ni", "Ni", "Ni", "Ni", "Ni", "Ni", "Ni", "Ni", "Ni", "Ni", "Ni", "Ni", "Ni", "Ni", "Ni", "Ni", "Ni", "Ni", "Ni", "Ni", "Ni", "Ni", "Ni", "Ni", "Ni", "Ni", "Ni", "Ni", "Ni", "Ni", "Ni", "Ni", "Ni", "Ni", "Ni", "Ni", "Ni", "Ni", "Ni", "Ni", "Ni", "Ni", "Ni", "Ni", "Ni", "Ni", "Ni", "Ni", "Ni", "Ni", "Ni"], "positions_angstrom": [[-2.04, -8.113, 5.503], [-2.078, -3.456, 5.503], [2.861, -8.113, 5.503], [-0.279, -5.847, 5.5], [-0.317, -1.19, 5.5], [-0.241, -10.504, 5.5], [1.272, -4.651, 6.032], [-3.629, -4.651, 6.032], [1.31, -9.308, 6.032], [-1.161, -6.977, 6.558], [-1.199, -2.32, 6.558], [-1.122, -11.633, 6.558], [0.309, -3.357, 7.081], [0.385, -12.67, 7.081], [0.347, -8.014, 7.081], [-2.671, -5.949, 7.081], [2.268, -10.606, 7.081], [2.23, -5.949, 7.081], [-0.248, -5.97, 8.253], [-0.286, -1.313, 8.253], [-0.21, -10.627, 8.253], [-2.083, -7.998, 8.256], [-2.121, -3.341, 8.256], [2.818, -7.998, 8.256], [-3.616, -6.988, 8.725], [1.323, -11.645, 8.725], [1.285, -6.988, 8.725], [-1.186, -4.659, 9.477], [3.753, -9.316, 9.477], [-1.148, -9.316, 9.477], [-2.878, -5.79, 9.826], [2.062, -10.447, 9.826], [2.024, -5.79, 9.826], [0.503, -3.523, 9.826], [0.579, -12.837, 9.826], [0.541, -8.18, 9.826], [-1.912, -8.186, 11.239], [-1.948, -3.525, 11.254], [2.999, -8.18, 11.259], [-0.426, -5.79, 11.24], [-0.474, -1.138, 11.26], [-0.389, -10.449, 11.254], [1.265, -4.663, 11.501], [-3.647, -4.652, 11.482], [1.313, -9.328, 11.482], [-1.17, -6.988, 12.327], [-1.21, -2.338, 12.352], [-1.127, -11.639, 12.352], [0.342, -3.349, 12.81], [0.427, -12.659, 12.806], [0.383, -8.013, 12.768], [-2.722, -5.965, 12.77], [2.213, -10.629, 12.812], [2.184, -5.972, 12.812], [-0.286, -5.973, 13.997], [-0.316, -1.307, 14.019], [-0.246, -10.625, 14.033], [-2.052, -8.009, 13.998], [-2.093, -3.356, 14.029], [2.837, -8.024, 14.017], [1.275, -2.287, 14.384], [1.321, -11.645, 14.417], [1.252, -7.039, 14.381], [-1.122, -4.629, 15.218], [3.751, -9.321, 15.192], [-1.215, -9.351, 15.227], [-2.86, -5.764, 15.541], [2.087, -10.51, 15.606], [1.912, -5.882, 15.614], [0.614, -3.445, 15.616], [0.551, -12.801, 15.58], [0.521, -8.213, 15.546], [-0.361, -15.909, 17.611], [-0.707, -18.464, 17.64], [-1.872, -11.995, 17.59], [-2.275, -14.543, 17.412], [-2.565, -17.015, 17.64], [1.946, -14.862, 17.456], [-3.499, -8.078, 17.472], [-3.733, -10.538, 17.472], [-4.173, -13.063, 17.466], [0.321, -10.91, 17.631], [0.046, -13.375, 17.412], [-1.171, -6.978, 17.602], [-1.525, -9.447, 17.653], [0.477, -14.758, 19.479], [0.089, -17.274, 19.547], [-1.092, -10.85, 19.567], [-1.446, -13.394, 19.444], [-1.805, -15.842, 19.537], [-2.164, -18.4, 19.53], [-2.647, -6.928, 19.488], [-3.004, -9.402, 19.519], [-3.338, -11.93, 19.5], [-3.69, -14.402, 19.497], [0.797, -12.29, 19.536], [-5.208, -10.497, 19.524], [-0.714, -8.324, 19.544], [1.263, -13.637, 21.488], [0.906, -16.144, 21.488], [-0.277, -9.696, 21.488], [-0.634, -12.204, 21.488], [-0.99, -14.711, 21.488], [-1.347, -17.219, 21.488], [-1.818, -5.756, 21.488], [-2.174, -8.263, 21.488], [-2.531, -10.771, 21.488], [-2.887, -13.278, 21.488], [-3.244, -15.786, 21.488], [-4.428, -9.338, 21.488], [-4.784, -11.846, 21.488], [-0.477, -16.025, 23.489], [-0.834, -18.532, 23.489], [-2.017, -12.084, 23.489], [-2.374, -14.592, 23.489], [-2.73, -17.099, 23.489], [1.776, -14.95, 23.489], [-3.558, -8.144, 23.489], [-3.914, -10.651, 23.489], [-4.271, -13.159, 23.489], [0.236, -11.01, 23.489], [-0.12, -13.517, 23.489], [-1.304, -7.069, 23.489], [-1.661, -9.577, 23.489]]}, "structure_relaxed_by_DFT": {"cell_angstrom": [[-4.863, -4.657, 0.0], [4.977, -9.314, 0.0], [0.0, 0.0, 28.989]], "elements": ["O", "O", "O", "O", "O", "O", "Zn", "Zn", "Zn", "W", "W", "W", "O", "O", "O", "O", "O", "O", "O", "O", "O", "O", "O", "O", "W", "W", "W", "Zn", "Zn", "Zn", "O", "O", "O", "O", "O", "O", "O", "O", "O", "O", "O", "O", "Zn", "Zn", "Zn", "W", "W", "W", "O", "O", "O", "O", "O", "O", "O", "O", "O", "O", "O", "O", "W", "W", "W", "Zn", "Zn", "Zn", "O", "O", "O", "O", "O", "O", "Ni", "Ni", "Ni", "Ni", "Ni", "Ni", "Ni", "Ni", "Ni", "Ni", "Ni", "Ni", "Ni", "Ni", "Ni", "Ni", "Ni", "Ni", "Ni", "Ni", "Ni", "Ni", "Ni", "Ni", "Ni", "Ni", "Ni", "Ni", "Ni", "Ni", "Ni", "Ni", "Ni", "Ni", "Ni", "Ni", "Ni", "Ni", "Ni", "Ni", "Ni", "Ni", "Ni", "Ni", "Ni", "Ni", "Ni", "Ni", "Ni", "Ni", "Ni", "Ni"], "positions_angstrom": [[-2.04, -8.113, 5.503], [-2.078, -3.456, 5.503], [2.861, -8.113, 5.503], [-0.279, -5.847, 5.5], [-0.317, -1.19, 5.5], [-0.241, -10.504, 5.5], [1.272, -4.651, 6.032], [-3.629, -4.651, 6.032], [1.31, -9.308, 6.032], [-1.161, -6.977, 6.558], [-1.199, -2.32, 6.558], [-1.122, -11.633, 6.558], [0.309, -3.357, 7.081], [0.385, -12.67, 7.081], [0.347, -8.014, 7.081], [-2.671, -5.949, 7.081], [2.268, -10.606, 7.081], [2.23, -5.949, 7.081], [-0.248, -5.97, 8.253], [-0.286, -1.313, 8.253], [-0.21, -10.627, 8.253], [-2.083, -7.998, 8.256], [-2.121, -3.341, 8.256], [2.818, -7.998, 8.256], [-3.616, -6.988, 8.725], [1.323, -11.645, 8.725], [1.285, -6.988, 8.725], [-1.186, -4.659, 9.477], [3.753, -9.316, 9.477], [-1.148, -9.316, 9.477], [-2.878, -5.79, 9.826], [2.062, -10.447, 9.826], [2.024, -5.79, 9.826], [0.503, -3.523, 9.826], [0.579, -12.837, 9.826], [0.541, -8.18, 9.826], [-1.916, -8.183, 11.206], [-1.955, -3.521, 11.218], [2.994, -8.178, 11.221], [-0.419, -5.795, 11.207], [-0.469, -1.14, 11.222], [-0.382, -10.456, 11.219], [1.264, -4.661, 11.536], [-3.645, -4.652, 11.519], [1.31, -9.327, 11.521], [-1.167, -6.99, 12.312], [-1.211, -2.334, 12.333], [-1.126, -11.643, 12.333], [0.334, -3.352, 12.774], [0.419, -12.668, 12.777], [0.379, -8.014, 12.735], [-2.713, -5.965, 12.734], [2.22, -10.626, 12.78], [2.194, -5.968, 12.778], [-0.289, -5.967, 13.968], [-0.331, -1.305, 13.977], [-0.245, -10.621, 13.988], [-2.041, -8.011, 13.966], [-2.093, -3.363, 13.986], [2.855, -8.022, 13.973], [1.268, -2.3, 14.352], [1.319, -11.651, 14.387], [1.261, -7.024, 14.355], [-1.149, -4.643, 15.25], [3.747, -9.321, 15.198], [-1.185, -9.337, 15.254], [-2.906, -5.768, 15.499], [2.056, -10.525, 15.587], [1.917, -5.9, 15.599], [0.619, -3.436, 15.583], [0.576, -12.781, 15.581], [0.566, -8.212, 15.501], [-0.366, -15.936, 17.586], [-0.732, -18.467, 17.648], [-1.898, -12.006, 17.566], [-2.279, -14.537, 17.414], [-2.587, -17.028, 17.612], [1.918, -14.869, 17.467], [-3.485, -8.085, 17.486], [-3.777, -10.54, 17.489], [-4.188, -13.069, 17.47], [0.311, -10.912, 17.607], [0.016, -13.39, 17.414], [-1.182, -6.98, 17.584], [-1.537, -9.456, 17.653], [0.463, -14.775, 19.488], [0.101, -17.282, 19.552], [-1.085, -10.851, 19.553], [-1.445, -13.368, 19.451], [-1.791, -15.844, 19.528], [-2.167, -18.384, 19.539], [-2.636, -6.919, 19.498], [-2.993, -9.407, 19.534], [-3.343, -11.931, 19.511], [-3.69, -14.416, 19.511], [0.805, -12.284, 19.536], [-5.214, -10.494, 19.531], [-0.717, -8.32, 19.547], [1.278, -13.625, 21.508], [0.922, -16.133, 21.508], [-0.262, -9.685, 21.508], [-0.619, -12.192, 21.508], [-0.975, -14.7, 21.508], [-1.332, -17.208, 21.508], [-1.803, -5.744, 21.508], [-2.159, -8.252, 21.508], [-2.516, -10.76, 21.508], [-2.872, -13.267, 21.508], [-3.229, -15.775, 21.508], [-4.412, -9.327, 21.508], [-4.769, -11.834, 21.508], [-0.462, -16.014, 23.51], [-0.818, -18.521, 23.51], [-2.002, -12.073, 23.51], [-2.359, -14.581, 23.51], [-2.715, -17.088, 23.51], [1.791, -14.939, 23.51], [-3.542, -8.133, 23.51], [-3.899, -10.64, 23.51], [-4.256, -13.148, 23.51], [0.251, -10.998, 23.51], [-0.105, -13.506, 23.51], [-1.289, -7.058, 23.51], [-1.646, -9.566, 23.51]]}, "run_times": ["search of a film's placings with PET-MAD (124 atoms): 213 s on 16 vCPUs (Intel Xeon).", "r²SCAN+rVV10 relaxation of a slab (124 atoms): 681 s on 60 vCPUs (AMD EPYC).", "r²SCAN+rVV10 relaxation of a slab, 4 runs (52 to 72 atoms): 40 to 412 s each on 16 vCPUs (AMD EPYC).", "r²SCAN+rVV10 levels of a slab (124 atoms): 231 s on 60 vCPUs (Intel Xeon)."]}